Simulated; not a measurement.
{"property": "hyperfine couplings of a paramagnetic defect, as ESR and ENDOR would see them", "host": "bulk hexagonal BN", "formula": "BN", "defect": "Al on a site of B next to Al on a site of B", "symbol": "Al_B–Al_B", "charge": 1, "spin_S": "1/2", "method": "Every coupling is calculated by DFT, and not measured, in the plane-wave PAW program VASP 6.6.1 (a patched build), with the tensors as in Szász, Hornos, Marsman and Gali (Phys. Rev. B 88, 075202). Each is under its method's name: the screened hybrid HSE06; DD-PBE0, an unscreened hybrid with a share of 1/ε∞ = 0.262 of exact exchange (with ε∞ from r²SCAN in our DFT code); the meta-GGA r²SCAN; or the GGA PBEsol. With less exact exchange a trapped carrier tends to spread further. The cell has 168 sites, on the measured lattice (Wyckoff, Crystal Structures, volume 1, 1963), with the Γ point alone, a cutoff of 400 eV and the PAW files Al_GW, B and N. The starting structure and the spin came from an earlier search over sites, shapes and spins, in r²SCAN and HSE06 in our DFT code. HSE06 relaxed it at that spin, aiming at forces under 0.05 eV/Å. Each method was then made self-consistent at that one structure and spin, from HSE06's orbitals. The contact term includes VASP's perturbative term for the core's polarisation at B and N, which VASP finds with a GGA's potential in every method. It leaves out the frozen core's polarisation at Al. The calculation is scalar-relativistic, with no spin–orbit coupling, and so has no g shift and no orbital term. It has no vibrations either. Nuclear spins, moments and abundances are from EasySpin's table, after Stone (IAEA INDC(NDS)-0658 and 0650).", "lab_check": "For nuclei other than transition-metal guests' own, the method passed its check against 73 measured couplings of 45 centres: HSE06's median error in a coupling's size was 7%, with 65 within 30%. DD-PBE0's was 7%, r²SCAN's 10% and PBEsol's 19%. HSE06's median error in 16 measured quadrupole couplings' sizes was 8%, and 58 of 71 centres had the point group of their source's model. Signs weren't checked, and many of the measured values were read from abstracts or from others' tables. Another 8 measured centres have no finished calculation.", "known_error": "In tests in HSE06 on a few centres, the largest coupling of the atom with the most spin changed by up to 7% in a cell twice as large (5 centres, in SiC, AlN, Si₃N₄ and HfO₂), by up to 3% with a higher cutoff and finer grids (9 centres), and by under 1% when relaxed further (10). In the first two of those tests, weaker couplings changed by up to 11% and 6%. All of those were at the Γ point. For five more centres in smaller cells of InGaZnO₄, In₂O₃ and ZnO, three of them at a mean-value point, the higher cutoff and finer grids changed none by over 4%. In narrower gaps the spin reaches further, and the errors are larger: for Se⁺ in Si, in PBEsol, 512 sites on a mesh changed the nearest Si's coupling by about 20%, and a weaker one by over a factor of two. Each PAW file was tested on a few small radicals or free ions, against all-electron X2C in PySCF in the same functional, with the coupling's operator by our own code. Each isotope below has VASP's error in a for the worst test with s-like spin, and for the worst with pure p or d spin, whose a comes from polarisation alone, where there was such a test. Those errors are percentages of the all-electron HSE06 value, and a positive one lies on the side away from zero. With p or d spin, much of r²SCAN's and PBEsol's difference from HSE06 in a is this error in the core's treatment, so b and the atoms' spins compare the functionals more fairly. The field gradients weren't tested in that way. Quadrupole couplings of B, Zn, Ga, Ge and In may be somewhat off. Searching 61 defects again, with three times the random moves, found a lower state at 7 of their 183 stable charges (4%).", "definitions": "Couplings are for H = S·A·I, with the state's whole spin S, and include the sign of the isotope's magnetic moment. The isotropic part a is the contact term. The axial part b is half of the dipolar principal value of largest size, so an axial tensor has a + 2b along its axis and a − b across it. At g = 2, 28.0 MHz splits a line by 1 mT. Vzz is the electric field gradient's principal value of largest size, and η is |Vxx − Vyy|/|Vzz|. In the methods other than HSE06, b and Vzz are from the principal values whose axes lie nearest to HSE06's. An atom's spin is the net spin, in electrons, of all the space that is nearer to it than to any other atom, so a vacancy's is shared among its neighbours. The parts by angular momentum are those within its PAW sphere, which misses much of a diffuse orbital and can take in some of a neighbour's. Places are in Å from the defect's middle. They and the axes are in the Cartesian frame of the primitive cell below. A small v is a vacancy.", "notes": ["The quadrupole coupling of Al may be somewhat too small, through its PAW file."], "structure_in_HSE06": {"in_words": "One Al lies 0.93 Å from a 3-fold site of B, with 4 N at 1.75 to 2.02 Å. One Al lies 0.92 Å from a 3-fold site of B, with 4 N at 1.75 to 2.03 Å. Those two atoms are 3.07 Å apart.", "atoms_as_element_x_y_z_spin": ["Al 1.22 0.00 0.92 0.00", "Al -1.22 0.00 -0.92 0.00", "N 1.23 1.60 0.20 0.01", "N -1.23 1.60 -0.20 0.01", "N -2.62 -0.86 -0.25 0.08", "N 2.62 -0.86 0.25 0.08", "N 0.00 -0.95 0.00 0.69", "N 1.24 -0.05 2.95 0.00"]}, "spin_on_all_atoms_by_element": {"HSE06": {"Al": 0.0, "B": 0.01, "N": 0.98}, "DD-PBE0": {"Al": 0.0, "B": 0.01, "N": 0.98}, "r²SCAN": {"Al": 0.0, "B": 0.01, "N": 0.99}, "PBEsol": {"Al": 0.01, "B": 0.04, "N": 0.95}}, "isotopes": {"²⁷Al": {"I": "5/2", "γ/2π_MHz/T": 11.103, "Q_barn": 0.1466, "natural_abundance_percent": 100.0, "tests_on_radicals": {"with s-like spin": {"all_electron_a_in_HSE06_MHz": 640, "VASP's_error_percent": {"HSE06": -1, "r²SCAN": -5, "PBEsol": 0}}, "with pure p spin": {"all_electron_a_in_HSE06_MHz": -118, "VASP's_error_percent": {"HSE06": 4, "r²SCAN": 11, "PBEsol": -4}}, "VASP's_error_in_b_in_HSE06_percent": 0}}, "¹⁴N": {"I": "1", "γ/2π_MHz/T": 3.078, "Q_barn": 0.02044, "natural_abundance_percent": 99.632, "tests_on_radicals": {"with s-like spin": {"all_electron_a_in_HSE06_MHz": 127, "VASP's_error_percent": {"HSE06": 2, "r²SCAN": 13, "PBEsol": 5}}, "with pure p spin": {"all_electron_a_in_HSE06_MHz": 26.2, "VASP's_error_percent": {"HSE06": 6, "r²SCAN": 67, "PBEsol": 22}}, "VASP's_error_in_b_in_HSE06_percent": 3}}, "¹¹B": {"I": "3/2", "γ/2π_MHz/T": 13.663, "Q_barn": 0.04059, "natural_abundance_percent": 80.1, "tests_on_radicals": {"with s-like spin": {"all_electron_a_in_HSE06_MHz": 375, "VASP's_error_percent": {"HSE06": 1, "r²SCAN": 2, "PBEsol": 4}}, "with pure p spin": {"all_electron_a_in_HSE06_MHz": -22.0, "VASP's_error_percent": {"HSE06": 99, "r²SCAN": -81, "PBEsol": 5}}, "VASP's_error_in_b_in_HSE06_percent": 2}}}, "about_the_shells": "No symmetry was imposed on the runs. The approximate point group has those of the crystal's operations that keep the nearby atoms within 0.07 Å (0.2 Å in a flexible network, if its bonds match), and the main spins and their couplings within 15%, in HSE06 or on a mesh if one was run. Spins and tensors are averaged over it, since the supercell and its k-point often have less symmetry than the defect. Where they split like nuclei by more than that, the group found is too low. A shell is the nuclei of one element that lie about as far from the defect's middle and whose principal values match within about 5% of the largest, by symmetry or by chance. Its values are their mean, and its place, neighbours and axis are those of one of them. Only the defect's own atoms, those with the most spin and the most strongly coupled are given, and none that lies nearly as close to the defect's image in the next cell. The values are for one frozen structure, whose spin can be gathered on fewer atoms than ESR finds. A real centre that hops or tunnels between like distortions shows their average, and one on another of the host's sites may differ.", "approximate_point_group": "C2", "shells": [{"nucleus": "²⁷Al", "count": 2, "role": "the defect's own", "place_Å": "1.22 0.00 0.92", "from_the_nearest_atom_with_the_most_spin_Å": 1.8, "neighbours": "4 N at 1.75 to 2.02 Å", "spin_on_each_atom": {"HSE06": 0.001, "DD-PBE0": 0.001, "r²SCAN": 0.0, "PBEsol": 0.004}, "spin_in_its_sphere_in_HSE06": {"s": -0.004, "p": -0.002, "d": 0.009}, "isotropic_a_MHz": {"HSE06": -36.4, "DD-PBE0": -36.8, "r²SCAN": -33.6, "PBEsol": -26.3}, "axial_b_MHz": {"HSE06": 2.98, "DD-PBE0": 3.03, "r²SCAN": 2.57, "PBEsol": 2.48}, "principal_values_in_HSE06_MHz": [-39.7, -39.0, -30.4], "axis_of_b_in_HSE06": "0.71 0.38 0.59", "quadrupole_coupling_eQVzz/h_MHz": {"HSE06": -12.7, "DD-PBE0": -12.8, "r²SCAN": -12.2, "PBEsol": -12.1}, "η_in_HSE06": 0.5}, {"nucleus": "¹⁴N", "count": 1, "role": "the one with the most spin in HSE06", "place_Å": "0.00 -0.95 0.00", "neighbours": "1 B at 1.41 Å and 2 Al at 1.80 Å", "spin_on_each_atom": {"HSE06": 0.692, "DD-PBE0": 0.702, "r²SCAN": 0.636, "PBEsol": 0.525}, "spin_in_its_sphere_in_HSE06": {"s": 0.017, "p": 0.475}, "isotropic_a_MHz": {"HSE06": 21.6, "DD-PBE0": 21.6, "r²SCAN": 38.2, "PBEsol": 11.8}, "core's_part_of_a_in_HSE06_MHz": -34.9, "axial_b_MHz": {"HSE06": 35.0, "DD-PBE0": 35.5, "r²SCAN": 32.9, "PBEsol": 26.5}, "principal_values_in_HSE06_MHz": [91.7, -14.0, -12.8], "axis_of_b_in_HSE06": "0.90 0.00 -0.44", "quadrupole_coupling_eQVzz/h_MHz": {"HSE06": 4.34, "DD-PBE0": 4.43, "r²SCAN": 3.84, "PBEsol": 2.91}, "η_in_HSE06": 0.07}, {"nucleus": "¹¹B", "count": 1, "place_Å": "0.00 -2.36 0.00", "from_the_nearest_atom_with_the_most_spin_Å": 1.41, "neighbours": "3 N at 1.41 to 1.43 Å", "spin_on_each_atom": {"HSE06": -0.002, "DD-PBE0": -0.002, "r²SCAN": -0.005, "PBEsol": 0.004}, "spin_in_its_sphere_in_HSE06": {"s": -0.005, "p": -0.012}, "isotropic_a_MHz": {"HSE06": -23.7, "DD-PBE0": -24.1, "r²SCAN": -25.7, "PBEsol": -15.2}, "core's_part_of_a_in_HSE06_MHz": 2.0, "axial_b_MHz": {"HSE06": 3.34, "DD-PBE0": 3.38, "r²SCAN": 2.96, "PBEsol": 2.49}, "principal_values_in_HSE06_MHz": [-28.6, -25.5, -17.0], "axis_of_b_in_HSE06": "0.00 1.00 0.00", "quadrupole_coupling_eQVzz/h_MHz": {"HSE06": 3.87, "DD-PBE0": 3.89, "r²SCAN": 3.92, "PBEsol": 3.62}, "η_in_HSE06": 0.15}, {"nucleus": "¹⁴N", "count": 2, "place_Å": "2.62 -0.86 0.25", "from_the_nearest_atom_with_the_most_spin_Å": 2.63, "neighbours": "2 B at 1.42 to 1.43 Å and 1 Al at 1.77 Å", "spin_on_each_atom": {"HSE06": 0.082, "DD-PBE0": 0.08, "r²SCAN": 0.097, "PBEsol": 0.113}, "spin_in_its_sphere_in_HSE06": {"s": 0.005, "p": 0.063}, "isotropic_a_MHz": {"HSE06": 10.3, "DD-PBE0": 10.3, "r²SCAN": 12.1, "PBEsol": 8.39}, "core's_part_of_a_in_HSE06_MHz": -4.63, "axial_b_MHz": {"HSE06": 4.87, "DD-PBE0": 4.74, "r²SCAN": 5.68, "PBEsol": 6.16}, "principal_values_in_HSE06_MHz": [20.0, 5.49, 5.28], "axis_of_b_in_HSE06": "0.87 -0.27 0.40", "quadrupole_coupling_eQVzz/h_MHz": {"HSE06": -1.41, "DD-PBE0": -1.42, "r²SCAN": -1.42, "PBEsol": -1.32}, "η_in_HSE06": 0.13}, {"nucleus": "¹⁴N", "count": 2, "place_Å": "1.28 -3.00 0.03", "from_the_nearest_atom_with_the_most_spin_Å": 2.42, "neighbours": "3 B at 1.43 to 1.47 Å", "spin_on_each_atom": {"HSE06": 0.028, "DD-PBE0": 0.028, "r²SCAN": 0.028, "PBEsol": 0.026}, "spin_in_its_sphere_in_HSE06": {"s": 0.002, "p": 0.022}, "isotropic_a_MHz": {"HSE06": 4.02, "DD-PBE0": 4.13, "r²SCAN": 4.25, "PBEsol": 2.73}, "core's_part_of_a_in_HSE06_MHz": -1.67, "axial_b_MHz": {"HSE06": 1.87, "DD-PBE0": 1.88, "r²SCAN": 1.92, "PBEsol": 1.71}, "principal_values_in_HSE06_MHz": [7.77, 2.27, 2.03], "axis_of_b_in_HSE06": "0.67 -0.56 0.49", "quadrupole_coupling_eQVzz/h_MHz": {"HSE06": 0.58, "DD-PBE0": 0.58, "r²SCAN": 0.57, "PBEsol": 0.53}, "η_in_HSE06": 0.56}, {"nucleus": "¹¹B", "count": 2, "place_Å": "2.56 -2.26 0.06", "from_the_nearest_atom_with_the_most_spin_Å": 2.88, "neighbours": "3 N at 1.42 to 1.47 Å", "spin_on_each_atom": {"HSE06": 0.001, "DD-PBE0": 0.001, "r²SCAN": 0.001, "PBEsol": 0.004}, "spin_in_its_sphere_in_HSE06": {"s": -0.001}, "isotropic_a_MHz": {"HSE06": -4.2, "DD-PBE0": -4.13, "r²SCAN": -5.4, "PBEsol": -4.37}, "core's_part_of_a_in_HSE06_MHz": -0.09, "axial_b_MHz": {"HSE06": 0.65, "DD-PBE0": 0.66, "r²SCAN": 0.63, "PBEsol": 0.53}, "principal_values_in_HSE06_MHz": [-5.1, -4.6, -2.9], "axis_of_b_in_HSE06": "0.75 -0.66 0.06", "quadrupole_coupling_eQVzz/h_MHz": {"HSE06": 3.77, "DD-PBE0": 3.79, "r²SCAN": 3.8, "PBEsol": 3.51}, "η_in_HSE06": 0.12}, {"nucleus": "¹¹B", "count": 2, "place_Å": "3.79 -0.06 0.07", "from_the_nearest_atom_with_the_most_spin_Å": 3.89, "neighbours": "3 N at 1.43 to 1.47 Å", "spin_on_each_atom": {"HSE06": 0.005, "DD-PBE0": 0.005, "r²SCAN": 0.005, "PBEsol": 0.007}, "spin_in_its_sphere_in_HSE06": {"s": 0.001, "p": 0.003}, "isotropic_a_MHz": {"HSE06": 2.08, "DD-PBE0": 2.14, "r²SCAN": 1.37, "PBEsol": 1.78}, "core's_part_of_a_in_HSE06_MHz": -0.38, "axial_b_MHz": {"HSE06": 1.42, "DD-PBE0": 1.4, "r²SCAN": 1.6, "PBEsol": 1.67}, "principal_values_in_HSE06_MHz": [4.92, 0.89, 0.42], "axis_of_b_in_HSE06": "0.79 0.53 -0.30", "quadrupole_coupling_eQVzz/h_MHz": {"HSE06": 3.69, "DD-PBE0": 3.72, "r²SCAN": 3.72, "PBEsol": 3.42}, "η_in_HSE06": 0.04}, {"nucleus": "¹¹B", "count": 2, "place_Å": "-1.27 -4.42 0.01", "from_the_nearest_atom_with_the_most_spin_Å": 3.7, "neighbours": "3 N at 1.43 to 1.45 Å", "spin_on_each_atom": {"HSE06": 0.001, "DD-PBE0": 0.001, "r²SCAN": 0.001, "PBEsol": 0.001}, "isotropic_a_MHz": {"HSE06": 0.73, "DD-PBE0": 0.76, "r²SCAN": 0.43, "PBEsol": 0.58}, "core's_part_of_a_in_HSE06_MHz": -0.01, "axial_b_MHz": {"HSE06": 0.7, "DD-PBE0": 0.71, "r²SCAN": 0.69, "PBEsol": 0.62}, "principal_values_in_HSE06_MHz": [2.13, 0.27, -0.21], "axis_of_b_in_HSE06": "0.14 0.98 -0.12", "quadrupole_coupling_eQVzz/h_MHz": {"HSE06": 3.75, "DD-PBE0": 3.77, "r²SCAN": 3.78, "PBEsol": 3.48}, "η_in_HSE06": 0.02}], "agreement_between_methods": {"about": "Each is against HSE06. The overlap is 1 − Σ|s − s′|/Σ(|s| + |s′|) over all atoms, and is 1 where their spins are the same. The counts and the mean are over the shells above that have a principal value of 5 MHz or more in HSE06, and the mean is of the changes' sizes, in the principal value whose axis lies nearest to that of HSE06's largest. DD-PBE0 has nearly HSE06's share of exact exchange in this host, so their agreement is little test.", "DD-PBE0": {"overlap_of_the_atoms'_spins": 0.99, "shells_with_the_same_sign_of_a": "6 of 6", "same_strongest_shell": true, "mean_change_in_the_largest_principal_value_percent": 1}, "r²SCAN": {"overlap_of_the_atoms'_spins": 0.94, "shells_with_the_same_sign_of_a": "6 of 6", "same_strongest_shell": true, "mean_change_in_the_largest_principal_value_percent": 12}, "PBEsol": {"overlap_of_the_atoms'_spins": 0.83, "shells_with_the_same_sign_of_a": "6 of 6", "same_strongest_shell": true, "mean_change_in_the_largest_principal_value_percent": 20}}, "host_crystal": {"space_group": "P6_3/mmc", "primitive_cell_Å": ["2.5040 0.0000 0.0000", "-1.2520 2.1685 0.0000", "0.0000 0.0000 6.6610"], "supercell_matrix": [[-2, 3, -1], [-2, 3, 1], [5, 3, -1]], "nearest_image_Å": 12.8}, "run_times": ["a rough start in PBEsol or PBEsol+U, an HSE06 relaxation, and the couplings in HSE06 and then in the three other methods, in VASP (168 atoms): 1,153 s on 16 vCPUs (Intel Xeon)."]}